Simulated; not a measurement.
{"step": "Rh(CH2CHCHCH2)(Cp)* → Rh(cyclo[CCHCHCHCH])(CH2CHCHCH2)* + H*", "covered_by": "O*, 16 in the cell, or 10.2 a nm²", "abbreviations": {"Cp": "cyclopentadienyl, C5H5"}, "face": "Rh(111)", "about": "Part of a network of reactions for the thermal atomic layer deposition of Rh on itself. The slab was cut from the crystal at rev-vdW-DF2's lattice (a = 3.811 Å), and is 6.6 Å thick, with its lowest 50% of atoms held. In rev-vdW-DF2's tests of this slab with Cl, CO and an adatom, a finer k-mesh than the energies' moved an energy of adsorption by up to 0.01 eV (0.6%), a wider cell (where the site was the same) by 0.04 eV (2.1%), and more held layers by 0.06 eV (3.0%), where the percentages are of those energies' mean size. The clean slab has no moment in rev-vdW-DF2, but r²SCAN+rVV10 has a magnetic state that is 3 meV an atom lower, which isn't used.", "method": "Plane-wave PAW DFT in our DFT code. rev-vdW-DF2 made the structures and vibrations, from starts that learned potentials proposed, and r²SCAN+rVV10, optB88-vdW and RPBE are single points on those structures. optB88-vdW is close kin to rev-vdW-DF2, so their agreement shows little. RPBE has no dispersion, so it binds large fragments too weakly, to the slab and to each other. A star marks what is adsorbed. Energies are electronic, with no zero-point energy unless they say so. PET-MAD ran with D3 dispersion. The slab is Rh100, with its lowest 50 atoms held, in a cell of 1.57 nm² by 27.5 Å, with a dipole correction. Its k-mesh is 2×2 shifted for structures and 3×3 for energies, which are extrapolated from a Gaussian smearing of 0.2 eV. Each energy had a search for lower electronic states. rev-vdW-DF2's also tested for a magnet, and the other methods have spin only where it found one. In a bond or a structure the slab's atoms are marked (s) and the layer's (l), and z is from the slab's highest atom under the layer alone. Atoms count as bonded within 1.22 times the sum of their covalent radii plus 0.1 Å, and hollows of different stacking aren't told apart. Wavenumbers are with the slab held still, so by the reduced mass the stretch of a bond to one of its atoms is too low, by up to about half where that atom is much the lighter. The layer is held still too, so the stretch of a heavy atom's bond to one of its light atoms can be several times too low. The layer's copies are spectators, and whatever the equation names is added to them. Every structure has that same count, which stay whole on the slab but are arranged anew, and its energy is taken against the layer alone, as its own search arranged it, which needn't be the lowest way. What is added can squeeze the spectators into the rest of a small cell, which can cost more than on a wide face at this coverage. Only a metal atom that is added, bare or in a complex, may bond to spectators, and not if one of its ligands is their like. Any other bond to one counts as another species, and so as another step. Whether such a layer would form, or last at a process's temperature, isn't tested here. Each reactant and product is at its lowest found, in a cell of its own with the whole layer. But Rh(CH2CHCHCH2)(Cp)* was sought by landing the free molecule, so a lower form may lie behind a barrier. A path may pass through such a form, and the values still count from the given one.", "the_layer_alone_in_rev-vdW-DF2": {"copies_by_their_bonds": {"O to 3 Rh": 16}}, "search": "The learned potential PET-MAD began 18 scans and 40 guesses with the bonds half made, tried tops in 112 further arrangements of the spectators, and refined the lowest. DFT tried 2 of its lowest paths, and a lower one may exist. Moves between sites, of the spectators too, are taken to be faster than the step.", "known_errors": ["Against 15 barriers of small molecules on Ru, Rh, Ir and NiAl, derived from measurements (three are those of functionals that match molecular beams, one of them RPBE), the mean absolute error was 0.41 eV (46% of the mean size) in rev-vdW-DF2, 0.50 (55%) in r²SCAN+rVV10, 0.35 (39%) in optB88-vdW and 0.16 (18%) in RPBE. On average rev-vdW-DF2 put the 7 from the gas 0.56 eV (77%) too low, the 5 splittings on the surface 0.29 eV (31%) too low and the 3 recombinations 0.28 eV (22%) too high. In rev-vdW-DF2, 29 differences between them of over 0.2 eV (0.87 on average) were 58% off, and 86% had the right sign. So rev-vdW-DF2 missed our pass mark (0.2 eV and 25%, with differences under 50% off and 85% right in sign). RPBE met it. Trends between faces are barely tested. No measured case had a halogen, a precursor or a large ligand, or was on Mo or a silicide.", "In all 26 whole reactions that were checked against tabulated enthalpies (of metal halides, carbonyls and RuO₄), all four methods put the way from the gaseous precursor to the film too far uphill, by a mean 1.6 to 1.9 eV a molecule (47% to 57% of the mean size). Their spread doesn't show this error, and how it's shared among the steps is unknown.", "That check is of clean faces. Among spectators only two values were checked, water's binding among O on Ru and CO's barrier to burning among O on Rh (with 0.44 of a layer, against the measured 0.5), and the mean absolute error was 0.18 eV (20% of the mean size) in rev-vdW-DF2, 0.33 (37%) in r²SCAN+rVV10, 0.18 (21%) in optB88-vdW and 0.27 (30%) in RPBE. These are too few for a pass.", "A lower arrangement may exist. A fragment that is no step's reactant has seldom had such a start.", "Of 161 random states and tops on covered faces, a search twice as long from another seed found one lower by over 0.1 eV for 29 (18%), by 1.12 eV at most, and only a higher one for 25. It found one for 1 of the 2 that had none.", "In 14 random cases with no spin in the narrower cells, VASP's r²SCAN+rVV10 gave the saddles' heights over their two ends within 0.008 eV of this program's on average (1.0% of their mean size), and 0.04 eV at worst."], "outcome": "On the lowest proposed path DFT couldn't converge this step's saddle, so the barrier is only an estimate, which may be too high or too low. The top is no stationary point: DFT relaxed it with its reacting coordinates held where PET-MAD's path was highest, and with springs on any other bond within the adsorbate that was about to part. ", "top_above_the_reactants_eV": {"clean": {"rev-vdW-DF2": 0.54, "r²SCAN+rVV10": 0.54, "optB88-vdW": 0.58, "RPBE": 0.69}}, "top_above_the_free_molecule_eV": {"clean": {"rev-vdW-DF2": -2.3, "r²SCAN+rVV10": -2.75, "optB88-vdW": -2.22, "RPBE": 0.12}}, "entrance": "PET-MAD pressed the molecule through the layer onto the slab and lifted it off in several ways, and DFT relaxed only the highest point of the lowest one or two, with the height of its centre held and springs that keep its bonds from stretching far, which can raise it. A point whose layer then moved by over 0.8 Å is passed over, so the easiest way in may be lower. It lay 2.3 Å from the slab, and at -0.25 eV against the free molecule in rev-vdW-DF2. So no clear barrier over the gas was seen, but the potential may hide one further in. In rev-vdW-DF2 it takes 2.5 eV/Å to hold it there, so it's on a steep slope, and the top lies elsewhere.", "in_rev-vdW-DF2": {"apart": {"Rh(CH2CHCHCH2)(Cp)*": "Rh to 3 Rh; C to 1 Rh (×5); Rh to a spectator's O"}, "at_the_top": {"bonds_to_the_slab_Å": {"Rh1–Rh(s)": [2.85, 2.87, 2.93], "C12–Rh(s)": [2.19], "C14–Rh(s)": [2.09], "C16–Rh(s)": [2.19], "C18–Rh(s)": [2.23], "C20–Rh(s)": [2.23]}, "own_bonds_Å": {"Rh1–C2": 2.14, "Rh1–C5": 2.19, "C2–C5": 1.44, "Rh1–C7": 2.21, "C5–C7": 1.41, "Rh1–C9": 2.14, "C7–C9": 1.43, "Rh1–C14": 2.12, "C12–C14": 1.49, "Rh1–H15": 1.56, "C14–C16": 1.48, "C16–C18": 1.43, "C12–C20": 1.43}, "bader_charge_e": 0.58, "bader_charges_e": {"Rh1": 0.45, "C2": -0.08, "C5": -0.05, "C7": -0.06, "C9": -0.07, "C12": -0.09, "C14": -0.22, "C16": -0.09, "C18": -0.08, "C20": -0.08}, "work_function_eV": {"the_layer_alone": 6.56, "with_it": 4.98}, "to_the_nearest_spectators_Å": ["H8–O(l) 2.15", "H13–O(l) 2.28", "H6–O(l) 2.49"]}}, "notes": ["In RPBE the reactant lies above the free molecule at this structure, so barriers and rates from that state mean little there."], "doubts": ["Some of these results are doubtful; see the notes after them."], "notes_on_the_results": {"doubts": ["Rh(CH2CHCHCH2)(Cp)* has a ring that lies on the surface, and holds its Rh by only one carbon, so it's well on the way to splitting.", "Rh(CH2CHCHCH2)(Cp)* on the clean face has a ring that lies on the slab, and holds its Rh by only one carbon, so it's well on the way to splitting.", "In rev-vdW-DF2 2 of 5 starts of Rh(CH2CHCHCH2)(Cp)* on the clean face didn't stay as they were. The lowest of those became Rh(CH2CHCHCH2)* + (Cp)*, 0.44 eV below the given state, which may be short-lived."]}, "run_times": ["a search for a fragment's layers with the learned potential PET-MAD (133 atoms): 1,316 s on 16 vCPUs (AMD EPYC).", "anneals by molecular dynamics, and relaxations with a learned potential, and not DFT (116 atoms): 147 s on one shared H100.", "relaxations with a learned potential, and not DFT (116 atoms): 1 s on one shared H100.", "rev-vdW-DF2 relaxation of a slab in our DFT code, 4 runs (116 atoms): 80 to 96 s each on 16 vCPUs (AMD EPYC).", "rev-vdW-DF2 single point on a slab in our DFT code, with a search for lower electronic states, 4 runs (116 to 137 atoms): 58 to 1,264 s each on 16 vCPUs (AMD EPYC).", "a search for a fragment's poses with the learned potential PET-MAD (121 atoms): 1,165 s on 16 vCPUs (AMD EPYC).", "a search for a step's saddles with the learned potential PET-MAD, 2 runs (121 to 137 atoms): 1,880 to 4,613 s each on 16 vCPUs (AMD EPYC, Intel Xeon).", "a search for a fragment's poses among spectators with the learned potential PET-MAD (137 atoms): 1,156 s on 16 vCPUs (AMD EPYC).", "rev-vdW-DF2 search for a saddle and its ends in our DFT code, with the learned potential PET-MAD choosing the steps (137 atoms): 8,349 s on 16 vCPUs (AMD EPYC).", "r²SCAN+rVV10 single point on a slab in our DFT code, with a search for lower electronic states, 2 runs (116 to 137 atoms): 560 to 743 s each on 16 vCPUs (AMD EPYC, Intel Xeon).", "optB88-vdW single point on a slab in our DFT code, with a search for lower electronic states, 2 runs (116 to 137 atoms): 154 to 455 s each on 16 vCPUs (AMD EPYC, Intel Xeon).", "RPBE single point on a slab in our DFT code, with a search for lower electronic states, 2 runs (116 to 137 atoms): 140 to 263 s each on 16 vCPUs (AMD EPYC, Intel Xeon).", "rev-vdW-DF2 force constants of an adsorbate by finite differences in our DFT code, 4 runs (137 atoms): 1,362 to 4,089 s each on 16 vCPUs (AMD EPYC, Intel Xeon)."]}